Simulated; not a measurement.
{"formula": "Li3AtBr2", "space_group": "Cc", "property": "band gap", "method": {"name": "HSE06, without phonons or spin–orbit coupling, but for the values that name the coupling", "program": "dft", "known_error": "We have no test against measurement on compounds of At, and in our tests on ten ionic halides to which it gave 4 to 6 eV, HSE06 was 1.1 to 2.6 eV narrower than the measured band gap."}, "notes": ["The change that spin–orbit coupling makes to the gap is from HSE06 made self-consistent with it.", "Coordinates of k are in the reciprocal axes of the conventional cell.", "The remaining notes are on the crystal's structure and ground state.", "Nearly all the compounds of At from which the hull is built are copies of like elements' compounds, so a missing competing phase is likelier than usual.", "Spin–orbit coupling, left out unless a result names it, is strong in At. In our r²SCAN tests it raised four astatides' formation energies by 0.2 eV per At atom, lowered KAtF₄'s by as much, and narrowed the astatides' gaps by up to 0.9 eV."], "structure": {"cell": {"a": 7.428, "b": 12.855, "c": 7.401, "beta": 109.32}, "sites": [["Li", "4a", 0, 0.0823, 0], ["Li", "4a", 0.0443, 0.2312, 0.5028], ["Li", "4a", 0.0504, 0.4, 0.0355], ["At", "4a", 0.4049, 0.0883, 0.1338], ["Br", "4a", 0.4048, 0.2558, 0.6389], ["Br", "4a", 0.4064, 0.4186, 0.138]], "relaxed_in": "r²SCAN+rVV10", "starting_structure": "a guess, made by putting other elements into another crystal's structure, with its cell estimated from like compounds, by learned potentials and a fit to DFT's volumes"}, "values": {"band_gap_eV": 4.67, "gap_type": "direct", "valence_top_at": "Γ", "conduction_bottom_at": "Γ", "least_direct_gap_eV": 4.67, "band_gap_with_spin_orbit_eV": 4.0, "least_direct_gap_with_spin_orbit_eV": 4.0}, "ground_state": {"method": "r²SCAN+rVV10", "program": "dft", "energy_above_hull_meV_per_atom": 24, "band_gap_eV": 4.22, "band_gap_with_spin_orbit_eV": 3.61, "magnetic_order": "none"}, "notes_on_the_results": {"notes": ["The valence bands are as high at the zone-boundary point k = (0, 1, 0), to within 0.01 eV."]}, "run_times": {"this_property": ["HSE06 single point with band energies, 2 runs (12 atoms): 15 s (3×3×3 k-mesh, bands at 5 k-points) and 20 s (18 k-points, bands at 1 k-point) on 16 vCPUs.", "HSE06+SOC single point with band energies (12 atoms, 18 k-points, bands at 1 k-point): 4.2 min on 16 vCPUs (AMD EPYC).", "Together these used 76 vCPU-minutes."]}}